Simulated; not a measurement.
{"formula": "Cu2Co(AsO4)2", "space_group": "P-1", "property": "band gap and magnetic moments under pressure", "method": {"name": "r²SCAN+U (U = 2.3 eV on Co), from cells of slightly less and more volume with the shape and atoms relaxed, at 0 K", "program": "dft", "known_error": "In our tests of r²SCAN on nine mostly stiff crystals without moments, the gap's dE/d ln V was on average 1.0 eV from the measured one and its dE/dP 7 meV per GPa, though a soft crystal's error per GPa can be many times that, and those tests say nothing of a magnet's slopes."}, "notes": ["The remaining notes are on the crystal's structure and ground state.", "r²SCAN binds monovalent Cu in oxides too weakly against divalent Cu and the metal, by about 0.1 eV for each Cu atom in our test against measurement. So it makes Cu₂O unstable against CuO and Cu, though the real one is stable.", "r²SCAN+U can choose the wrong magnetic order, or give one to a crystal that really has none."], "caution": "The crystal's structure or ground state is in some doubt; see the notes after the results.", "values": {"gap_slope_with_pressure_meV_per_GPa": -39.4, "gap_slope_with_log_volume_eV": 2.04, "least_direct_gap_slope_with_log_volume_eV": 1.68, "log_moment_slope_with_log_volume": 0.07, "hydrostatic_bulk_modulus_GPa": 51.9}, "structure": {"cell": {"a": 5.092, "b": 5.475, "c": 6.331, "alpha": 71.43, "beta": 85.58, "gamma": 67.75}, "sites": [["Cu", "2i", 0.2697, 0.2049, 0.3281], ["Co", "1a", 0, 0, 0], ["As", "2i", 0.3589, 0.3554, 0.7798], ["O", "2i", 0.1377, 0.6747, 0.6427], ["O", "2i", 0.2232, 0.2166, 0.0252], ["O", "2i", 0.3194, 0.6452, 0.1757], ["O", "2i", 0.3681, 0.1272, 0.64]], "relaxed_in": "r²SCAN+U (U = 2.3 eV on Co)", "starting_structure": "a calculated one from the Open Quantum Materials Database"}, "ground_state": {"method": "r²SCAN+U", "program": "dft", "energy_above_hull_meV_per_atom": 32, "band_gap_eV": 1.31, "magnetic_order": "antiferromagnetic"}, "notes_on_the_results": {"notes": ["With 2% less and more volume (steps of 0.02 in ln V), and the shape and atoms relaxed, in the same magnetic order, the pressure changes by +1.12 and −0.95 GPa, which is a bulk modulus of 51.9 GPa. Each 1% of volume changes a by 0.31%, b by 0.40% and c by 0.17%, and the angles too.", "The r²SCAN+U gap changes by −41 meV when squeezed and by +41 meV when stretched, so dE/d ln V is 2.04 eV and dE/dP is −39.4 meV per GPa.", "The least direct gap changes by −34 meV when squeezed and by +33 meV when stretched, so its dE/d ln V is 1.68 eV and its dE/dP is −32.3 meV per GPa.", "The integral of the spin density's size, which is 0.37 μB per atom, changes by −0.13% when squeezed and by +0.16% when stretched, so d ln m/d ln V is 0.07.", "The remaining notes are on the crystal's structure and ground state.", "The crystal has moments on Cu, which has no U, and in our tests on such compounds the gap in r²SCAN+U was typically a third of HSE06's."]}, "run_times": {"this_property": ["r²SCAN+U relaxation in a fixed cell, 11 runs (26 atoms, 160 k-points, spin-polarised): from 72 s (2 steps) to 3.1 min (5 steps) on 16 vCPUs, summing to 27 min.", "r²SCAN+U single point with band energies, 3 runs (26 atoms, 160 k-points, bands at 55 k-points, spin-polarised): 48 s to 1.7 min each on 16 vCPUs (AMD EPYC), summing to 3.5 min.", "Together these used 8.2 vCPU-hours."]}}